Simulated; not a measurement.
{"formula": "Sr3Pt2Ge4", "space_group": "C2/m", "property": "Bader charges", "method": {"name": "r²SCAN, with Bader's analysis of the density", "program": "our DFT code", "known_error": "In our tests on over 100 crystals, our DFT code's and VASP's mean charges of an element differed by 0.01 e in the median, and by about 0.3 e at most, in perchlorates, where our DFT code's match a calculation with all the electrons."}, "notes": ["Sites are numbered by element in the order of the structure's list, and are given only where an element's atoms differ by 0.05 e or more.", "A Bader charge is not an oxidation state: in a salt it's usually smaller, and in an alloy it also counts how the atoms share the space.", "Our own script averages the atoms' charges, and gives any maximum of the density on a bond between two like atoms of a non-metal or metalloid to those atoms.", "Electrons between the atoms, as in an electride, count as an atom's unless the density has a maximum there.", "The values leave out spin–orbit coupling."], "structure": {"cell": {"a": 11.609, "b": 4.347, "c": 8.953, "beta": 108.67}, "sites": [["Sr", "2a", 0, 0, 0], ["Sr", "4i", 0.3894, 0, 0.3144], ["Pt", "4i", 0.3261, 0, 0.6859], ["Ge", "4i", 0.138, 0, 0.4229], ["Ge", "4i", 0.2798, 0, 0.9353]], "relaxed_in": "r²SCAN", "starting_structure": "a calculated one from the Alexandria database"}, "values": {"mean_charges_e": {"Sr": 1.39, "Pt": -1.32, "Ge": -0.38}, "charges_of_unlike_sites_e": {"Ge1": -0.13, "Ge2": -0.63}, "mean_basin_volumes_Å3": {"Sr": 19.4, "Pt": 28.2, "Ge": 24.8}}, "ground_state": {"method": "r²SCAN", "program": "our DFT code", "energy_above_hull_meV_per_atom": 75, "magnetic_order": "none"}, "notes_on_the_results": {"notes": ["The remaining notes are on the crystal's structure and ground state.", "Another structure of this formula, one from Alexandria in space group C2/m too but with its atoms arranged differently, lies 58 meV per atom below the crystal."]}, "run_times": {"this_property": ["Our DFT code, r²SCAN single point with Bader charges (9 atoms, 480 k-points): 20 s on 16 vCPUs (Intel Xeon)."]}}